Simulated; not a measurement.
{"formula": "Sr3Rh2O6", "space_group": "R-3c", "property": "spin–orbit splittings at the band edges", "method": {"name": "r²SCAN with spin–orbit coupling", "program": "dft", "known_error": "In our tests on 11 semiconductors with no atom heavier than tellurium, r²SCAN's split-off energies were typically 5% under the measured ones (in Carrier and Wei, arXiv:cond-mat/0403409), while its gaps are usually too narrow, and its spin splittings have had only one test against measurement (Sakano et al., arXiv:1205.3005)."}, "notes": ["The bands, and so the gap, were made self-consistent with spin–orbit coupling, with no atom moved.", "The crystal has an inversion, which with time reversal keeps every level twofold, so no band's spins are split.", "Coordinates of k are in the reciprocal axes of the conventional cell.", "The remaining notes are on the crystal's structure and ground state.", "In our tests on compounds of Rh, Ir, Pd, Pt or Au with oxygen or a halogen, the gap in r²SCAN was typically 30 to 50% narrower than HSE06's, which may itself be too wide."], "values": {"r²SCAN_gap_without_the_coupling_eV": 1.13, "r²SCAN_gap_with_the_coupling_eV": 1.07, "valence_top_at": "near k = (0, 0.04, 1.08)", "conduction_bottom_at": "near k = (0, 0, 1.25)", "valence_spin_splitting_meV": 0, "valence_spin_splitting_coefficient_α_eV_Å": 0, "conduction_spin_splitting_meV": 0, "conduction_spin_splitting_coefficient_α_eV_Å": 0}, "structure": {"cell": {"a": 9.473, "c": 11.416}, "sites": [["Sr", "18e", 0.3671, 0, 0.25], ["Rh", "6a", 0, 0, 0.25], ["Rh", "6b", 0, 0, 0], ["O", "36f", 0.0282, 0.1733, 0.3832]], "relaxed_in": "r²SCAN", "starting_structure": "a guess, made by putting other elements into another crystal's structure, and relaxing or resizing it with learned potentials"}, "ground_state": {"method": "r²SCAN", "program": "dft", "energy_above_hull_meV_per_atom": 16, "magnetic_order": "none"}, "notes_on_the_results": {"notes": ["Without the coupling, neither edge is a threefold level that lies clear of the other bands, so no split-off energy is given."]}, "run_times": {"this_property": ["r²SCAN+SOC single point with band energies (22 atoms, 32 k-points, with a search for the band edges over many further k-points): 18 s on 16 vCPUs (AMD EPYC)."]}}